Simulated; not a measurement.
{"formula": "HgSe", "space_group": "P3_221", "property": "orbital make-up of the electronic states", "method": {"name": "r²SCAN+rVV10, with Löwdin's projections of the states", "program": "our DFT code", "known_error": "In our tests on 61 crystals, our DFT code and VASP agreed within 0.05 eV on a centre and 1 point on a share nine times in ten, but another choice of orbitals often changes a share by 10 to 60% of itself, and typically moves a centre by 0.1 eV, or by 0.3 for an early metal's d and 0.7 for a metal's p."}, "notes": ["Our DFT code projects the states on free atoms' orbitals, made orthogonal by Löwdin's method, and our own script averages over energy, so counts and shares are approximate.", "A shell's centre is the mean energy of the middle 80% of its filled states, over all its element's atoms, and its marks are the means around their 10% and 90% points. Its count includes its share of the bonds, so a formally empty shell has one too.", "Energies are from the valence-band top, and states are counted down to −17 eV. A shell may have gaps between its marks, so its centre is a mean and needn't be a level. Weight in a distant band can pull a mark far out, and the centre too.", "The shares of the highest filled and the lowest empty state are means over any states that are degenerate with them. Those within 0.3 eV can differ, since a flatter band nearby can outweigh that state.", "These states are calculated without spin–orbit coupling, which would split Hg 5d and Se 4p.", "The remaining notes are on the crystal's structure and ground state.", "Without spin–orbit coupling, a narrow gap in r²SCAN+rVV10 of a compound of Sb, Te, Hg or Tl can be too wide as well as too narrow."], "caution": "Some of these results are doubtful; see the notes after them.", "values": {"filled_shells": {"Hg 5d": {"electrons_per_atom": 9.9, "centre_eV": -6.58, "lower_mark_eV": -7.2, "upper_mark_eV": -5.8}, "Se 4p": {"electrons_per_atom": 4.9, "centre_eV": -2.39, "lower_mark_eV": -6.0, "upper_mark_eV": -0.6}}, "shares_within_0.3_eV_of_the_valence_band_top_percent": {"Se 4p": 87, "Hg 5d": 8, "the rest": 5}, "shares_within_0.3_eV_of_the_conduction_band_bottom_percent": {"Se 4p": 52, "Hg 5d": 8, "the rest": 40}, "shares_of_the_highest_filled_state_percent": {"Se 4p": 90, "Hg 5d": 8, "the rest": 2}, "shares_of_the_lowest_empty_state_percent": {"Se 4p": 58, "Hg 5d": 10, "the rest": 32}}, "structure": {"cell": {"a": 4.298, "c": 9.795}, "sites": [["Hg", "3a", 0.304, 0, "2/3"], ["Se", "3b", 0.4857, 0, "1/6"]], "relaxed_in": "r²SCAN+rVV10", "starting_structure": "a calculated one from the Materials Project"}, "ground_state": {"method": "r²SCAN+rVV10", "program": "our DFT code", "energy_above_hull_meV_per_atom": 0, "magnetic_order": "none"}, "notes_on_the_results": {"notes": ["The rest of the states lies in shells that aren't named, such as most elements' outer s, or in no orbital, as between the atoms. At the conduction-band bottom it is so large that the named shells are a poor description. Most metals' empty p shells aren't projected on, so their neighbours' counts and shares take in part of that weight."]}, "run_times": {"this_property": ["Our DFT code, r²SCAN+rVV10 single point with density of states (6 atoms, 147 k-points, 1,350-point k-mesh for the density of states): 14 s on 16 vCPUs (AMD EPYC)."]}}